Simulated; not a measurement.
{"formula": "La2YNi", "space_group": "Cmcm", "property": "Bader charges", "method": {"name": "r²SCAN, with Bader's analysis of the density", "program": "our DFT code", "known_error": "In our tests on over 100 crystals, our DFT code's and VASP's mean charges of an element differed by 0.01 e in the median, and by about 0.3 e at most, in perchlorates, where our DFT code's match a calculation with all the electrons."}, "notes": ["A Bader charge is not an oxidation state: in a salt it's usually smaller, and in an alloy it also counts how the atoms share the space.", "Our own script averages the atoms' charges, and gives any maximum of the density on a bond between two like atoms of a non-metal or metalloid to those atoms.", "Electrons between the atoms, as in an electride, count as an atom's unless the density has a maximum there."], "caution": "The crystal's structure or ground state is in some doubt; see the notes after the results.", "values": {"mean_charges_e": {"La": 0.6, "Y": 0.64, "Ni": -1.84}, "mean_basin_volumes_Å3": {"La": 29.4, "Y": 27.8, "Ni": 28.4}}, "structure": {"cell": {"a": 5.044, "b": 11.978, "c": 7.613}, "sites": [["La", "8f", 0, 0.1512, 0.0312], ["Y", "4c", 0, 0.4679, 0.25], ["Ni", "4c", 0, 0.6987, 0.25]], "relaxed_in": "r²SCAN", "starting_structure": "a calculated one from the Alexandria database"}, "ground_state": {"method": "r²SCAN", "program": "our DFT code", "energy_above_hull_meV_per_atom": 67, "magnetic_order": "ferromagnetic"}, "notes_on_the_results": {"notes": ["The remaining notes are on the crystal's structure and ground state.", "Another structure of this formula, one from Alexandria in space group Pnma, lies 41 meV per atom below the crystal.", "DFT often gives a metal weak moments that the real one lacks, so this one's may not be real."]}, "run_times": {"this_property": ["Our DFT code, r²SCAN single point with Bader charges (8 atoms, 480 k-points, spin-polarised): 81 s on 16 vCPUs (Intel Xeon)."]}}